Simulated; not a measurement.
{"formula": "ZnSO4·H2O", "space_group": "C2/c", "property": "relaxed structure and formation energy", "method": {"name": "r²SCAN", "program": "dft", "known_error": "On oxides and halides in our tests, it missed measured formation enthalpies by 0.07 eV per atom and volumes by 1% on average. Its competing phases and elements may have used any of our builds. Put on one zero, their energies agreed within 0.13 meV per atom in nine of ten, but about one magnetic run in fifty ended in another state."}, "notes": ["The hull is built from a list of measured and predicted phases of these elements, in the same method. Most of those were relaxed by a learned potential and then loosely by DFT, which in a few left the potential's cell as it was.", "The formation energy leaves out zero-point energy, which matters with so much hydrogen.", "A label such as O1 counts that element's sites, in the structure's order.", "The formation energy is relative to hcp Zn, H₂ molecules, orthorhombic S₈ and O₂ molecules.", "Our list of phases has no other structure of this formula, so none was compared.", "The gap in r²SCAN is typically 20 to 30% too narrow, by our tests."], "structure": {"cell": {"a": 6.822, "b": 7.713, "c": 7.497, "beta": 116.1}, "sites": [["Zn", "4c", 0.25, 0.25, 0], ["H", "8f", 0.0878, 0.0415, 0.7056], ["S", "4e", 0, 0.4103, 0.25], ["O", "4e", 0, 0.8837, 0.25], ["O", "8f", 0.0179, 0.3016, 0.0968], ["O", "8f", 0.1975, 0.4771, 0.8408]], "relaxed_in": "r²SCAN", "before_relaxation": {"source": "a measured one from the Crystallography Open Database", "space_group": "C2/c", "cell": {"a": 6.925, "b": 7.591, "c": 7.503, "beta": 116.25}, "sites": [["Zn", "4c", 0.25, 0.25, 0], ["H", "8f", 0.064, 0.049, 0.713], ["S", "4e", 0, 0.4051, 0.25], ["O", "4e", 0, 0.888, 0.25], ["O", "8f", 0.0217, 0.294, 0.1003], ["O", "8f", 0.1937, 0.4813, 0.8444]]}}, "values": {"formation_energy_eV_per_atom": -1.427, "energy_above_hull_meV_per_atom": 0, "cohesive_energy_eV_per_atom": 4.02, "band_gap_eV": 5.25, "gap_is_direct": true, "least_direct_gap_eV": 5.25, "density_g_per_cm3": 3.36, "volume_Å3_per_atom": 9.84, "magnetic_order": "none", "dimensions_of_bonding": 3, "is_polar": false, "nearest_neighbours_Å": {"H–O": 0.99, "S–O": 1.47, "Zn–O": 2.05}, "neighbours": {"Zn": "6 O (2 at 2.05, 2 at 2.06 and 2 at 2.16 Å) [ZnO₆ octahedron, angles 86 to 94°]", "H": "1 O at 0.99 Å, facing 1 O at 1.72 Å (O–H···O 159°)", "S": "4 O (2 at 1.47 and 2 at 1.49 Å)", "O1": "2 H at 0.99 Å (109° apart) and 2 Zn at 2.16 Å (Zn–O–Zn 123°)", "O2": "1 S at 1.47 Å and 1 Zn at 2.05 Å (S–O–Zn 137°)", "O3": "1 S at 1.49 Å and 1 Zn at 2.06 Å (S–O–Zn 131°)"}, "shortest_distances_of_other_pairs_Å": {"Zn–Zn": 3.8}, "lowest_mixture_of_other_formulas": [{"formula": "ZnSO4·4H2O", "space_group": "P2_1/c", "share_of_atoms": 0.5, "formation_energy_eV_per_atom": -1.235, "structure_is_from": "the Materials Project"}, {"formula": "ZnSO4", "space_group": "Cmcm", "share_of_atoms": 0.5, "formation_energy_eV_per_atom": -1.568, "structure_is_by_analogy": true}], "energy_above_that_mixture_meV_per_atom": -26}, "measured": ["Measured at an unlisted temperature: a = 6.925 Å, b = 7.591 Å, c = 7.503 Å and β = 116.25° (Neues Jahrbuch für Mineralogie, Monatshefte, page 296, 1991; COD 9009373). The relaxed volume is 0.1% larger. In the measured cell, the relaxed fractional coordinates put every atom but H within 0.07 Å of its measured place, and every H within 0.21 Å. A measured place of H is often rough, above all where it was found with X-rays, which hardly see H and put it too near the atom that it is bonded to.", "Measured: density 3.28 g/cm³ (288 K).", "Measured: formation enthalpy -1299 kJ/mol for ZnSO4(H2O), or -1.496 eV/atom (298 K).", "Measured: formation enthalpy -310.6 kcal/mol for ZnSO4(H2O) (298 K).", "Measured: formation enthalpy -1304.5 kJ/mol for ZnSO4(H2O) (298 K).", "Measured: volume 9.83 Å³/atom (diffraction)."], "notes_on_the_results": {"notes": ["DFT reaches this structure both by itself and after a learned potential has taken the relaxation's first steps. No distortion of lower symmetry was looked for, except any that an order of spins or orbitals brings, so the crystal may be unstable against one.", "Through its 6 O, Zn shares corners with 2 Zn (Zn–O–Zn 123°) and 4 S. Through its 4 O, S shares corners with 4 Zn.", "The ZnSO₄ in the mixture lies 2 meV per atom below a measured form, which is in space group Pnma (COD 9009831).", "The relaxed crystal is itself among the listed phases, one from the Materials Project, and the Materials Project or the COD lists a sample in its space group.", "No moments survive from a start with parallel spins.", "The band gap is direct, at Γ."]}, "run_times": {"relaxation_and_ground_state": ["r²SCAN single point, 2 runs (18 atoms, 63 k-points, spin-polarised): 9 to 11 s each on 4 vCPUs (AMD EPYC).", "r²SCAN single point (18 atoms, 243 k-points): 8 s on 16 vCPUs (AMD EPYC).", "r²SCAN relaxation (18 atoms, 63 k-points, 6 steps): 7 s on 16 vCPUs (AMD EPYC).", "r²SCAN relaxation (18 atoms, 36 k-points, 8 steps): 10 s on 4 vCPUs (AMD EPYC).", "r²SCAN single point with band energies (18 atoms, 63 k-points, bands at 89 k-points): 7 s on 16 vCPUs (AMD EPYC).", "r²SCAN single point with band energies (18 atoms, 63 k-points, bands at 5 k-points): 7 s on 4 vCPUs (AMD EPYC).", "Together these used 8.3 vCPU-minutes."]}}